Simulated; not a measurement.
{"material": "amorphous In₂O₃", "defect": "S in place of O", "method": "These results are calculated by density functional theory, in the hybrid HSE06 unless a key names another functional. The film is modelled by 6 periodic cells, with no surface, which were chosen from 8 for a low energy and a wide gap. First the learned potential PET-MAD-S 1.6 quenched them from the melt at about 60 K/ps, with springs to keep hot anions from pairing. r²SCAN then aged each by keeping whichever of over 100 local disturbances lowered it, and r²SCAN+rVV10 relaxed it to zero stress. Plain r²SCAN then relaxed its atoms once more. Each site is a random O atom of a cell. The film only relaxes about the defect, and isn't melted or annealed with it, so an impurity that was there during growth may be bonded otherwise. Our plane-wave PAW DFT code relaxed each charge at fixed volume and spin, first in r²SCAN (500 eV) from distorted starts and from the neighbouring charges' structures, and then in HSE06 (450 eV) from the best of those, at the k-point (¼, ¼, ¼), with Γ too for the band edges. Spin–orbit coupling and zero-point motion are left out. Charged cells have Kumagai and Oba's correction, and vertical levels that of Gake et al., both in our own code, with the film's dielectric constants from perturbation theory in r²SCAN, at Γ in one to three of its cells.", "known_error": "In our tests, mostly on vacancies, H and main-group guests in oxides and nitrides, a site's thermodynamic level in HSE06 moved by 0.05 eV in VASP at the same structures (root mean square), by 0.2 in a cell four times as large, and by 0.2 with 60% more starts, which moved a mean of six sites by 0.1. Most hardly moved, and a few by 1 eV or more. Those starts moved HSE06's vertical levels by 0.4 eV, and formation energies in both HSE06 and r²SCAN by 0.2, apart from two sites in Si₃N₄. Where we compared them, HSE06's gaps of such cells lay from about 1.5 eV under measured ones (SiO₂ and AlN) to about 1 over (Nb₂O₅), so whether a level near an edge is in a real film's gap isn't settled.", "check_against_measurements": "In HSE06, eleven vertical levels in amorphous oxides were 0.9 eV from measured absorption, photoemission and detrapping energies (root mean square), which misses our bar of 0.6, though an absorption also has the attraction that these leave out. The error in a change was 1.2 eV, against 2.1 for predicting none. HSE06's thermodynamic levels in two silicate glasses failed against redox potentials in melts: under 80% of pairs were in order, and changes were worse than predicting none. A melt compensates each charge and these cells don't, and the errors follow the defect's charge, by about 1 eV for each unit.", "definitions": "A level is the Fermi level at which two relaxed charges are equal in energy, whatever barrier lies between them. A vertical level keeps the atoms of its first charge, and has no attraction between electron and hole. Each method's edges are its own highest filled and lowest empty levels of the same cell with nothing added. They can be tail states, and they and the film's own traps can lie on the miscoordinated atoms that a fast quench leaves. U is the level at which a charge gains an electron less that at which it loses one. It is given only at sites where every carrier is on or beside the defect, so its mean needn't be the difference of the mean levels. A carrier counts as spread if under about half of it lies in a sphere of 15 atoms' volume. So small a cell can't hold a shallow, hydrogen-like state. A state with no unpaired electron is spin-restricted. Each method has its own state of each charge, which is the lowest that it found, except that one with a spread carrier has to be 0.7 eV lower to count, and one with a carrier trapped elsewhere 0.5 eV. Charges that weren't tried can be lower, as the film itself can trap further carriers. A bond is any contact within 0.45 Å of the covalent radii's sum that no third atom bridges at over 80°. Formation energies have the Fermi level at the method's own valence edge, and exchange atoms with orthorhombic S₈ and O₂ molecules. They leave out what the glass itself gained, where undoing the defect shows a gain. An atom's spin or share is that in its Voronoi cell.", "charges_tried": ["+2", "+1", "0", "−1"], "site": "4 of 6", "place_angstrom": [1.46, 8.16, 10.7], "bonds_of_the_O_that_was_there_in_r2scan": "In at 2.10, In at 2.17, In at 2.23, In at 2.27 Å", "the_host_cells_atoms_by_number_of_bonds_in_r2scan": {"In": {"5": 16, "6": 25, "7": 1}, "O": {"3": 15, "4": 48}}, "structure_before_relaxing_made_from_the_r2scan_host": {"lattice_angstrom": [[11.065, -0.025, -0.082], [-0.024, 11.405, -0.085], [-0.082, -0.088, 11.053]], "positions_angstrom": {"In1": [8.84, 1.53, 5.08], "In2": [5.05, 3.74, 8.71], "In3": [10.46, 8.5, 9.75], "In4": [7.04, 4.01, 0.15], "In5": [0.55, 2.25, 2.66], "In6": [8.77, 4.31, 2.78], "In7": [9.03, 1.55, -0.04], "In8": [5.13, 9.48, 7.34], "In9": [0.95, 8.67, 1.76], "In10": [2.78, 7.56, 5.02], "In11": [10.3, 5.1, -0.12], "In12": [3.5, 0.3, 2.47], "In13": [4.04, 6.33, 2.35], "In14": [6.45, 11.08, 4.79], "In15": [0.79, 10.84, 4.86], "In16": [10.57, 0.5, 8.07], "In17": [8.68, 9.42, 6.64], "In18": [0.68, 5.56, 2.95], "In19": [6.05, 3.69, 5.42], "In20": [9.14, 5.66, 5.47], "In21": [1.12, 0.3, 11.08], "In22": [3.44, 1.23, 5.98], "In23": [7.94, 6.73, 8.48], "In24": [7.13, 9.77, 10.16], "In25": [9.36, 10.49, 2.14], "In26": [3.61, 3.4, 1.03], "In27": [8.83, 3.24, 8.22], "In28": [1.51, 9.59, 7.67], "In29": [0.26, 3.2, 5.63], "In30": [6.09, 9.17, 1.9], "In31": [4.16, 6.69, 7.74], "In32": [2.34, 1.89, 8.66], "In33": [6.37, 7.32, 4.93], "In34": [6.74, 1.19, 2.37], "In35": [3.03, 4.42, 5.59], "In36": [4.85, 0.81, 10.42], "In37": [8.91, 7.4, 1.44], "In38": [6.61, 1.07, 7.85], "In39": [2.28, 6.29, -0.33], "In40": [5.52, 6.6, 10.56], "In41": [0.46, 5.95, 7.73], "In42": [3.27, 9.35, 10.58], "O43": [2.46, 5.11, 1.43], "O44": [6.79, 9.26, 5.71], "O45": [5.92, 10.83, 8.83], "O46": [1.77, 0.32, 7.19], "O47": [2.2, 1.81, 1.49], "O48": [3.85, 5.66, 9.51], "O49": [8.24, 0.14, 3.56], "O50": [5.25, 4.88, 1.05], "O51": [11.07, 9.81, 3.15], "O52": [3.38, 8.84, 8.47], "O53": [11.06, 6.64, 1.18], "O54": [1.44, 3.82, 3.94], "O55": [8.21, 5.45, 1.16], "O56": [10.47, 10.43, 6.42], "O57": [7.01, 3.02, 7.22], "O58": [8.24, 7.32, 6.39], "O59": [6.63, 5.13, 9.47], "O60": [3.58, 2.87, 10.08], "O61": [9.71, 6.15, 3.46], "O62": [7.8, 11.31, 0.62], "O63": [2.48, 11.9, 4.15], "O64": [3.86, 5.81, 4.33], "O65": [0.76, 5.15, 9.63], "O66": [1.99, 7.34, 3.07], "O67": [10.56, 0.79, 1.21], "O68": [7.02, 8.07, 0.27], "O69": [0.31, 10.41, 9.38], "O70": [11.19, 5.28, 5.73], "O71": [10.65, 3.9, 1.74], "O72": [10.04, 2.18, 6.87], "O73": [2.97, 0.06, 9.98], "O74": [0.15, 7.96, 7.95], "O75": [4.93, 11.21, 6.18], "O76": [8.68, 1.02, 8.98], "O77": [7.92, 2.69, 1.58], "O78": [5.33, 7.76, 3.17], "O79": [5.12, 10.16, 11.28], "O80": [4.01, 7.57, 0.57], "O81": [4.88, 1.68, 1.44], "O82": [0.49, 1.75, 9.63], "O83": [9.27, 5.19, 7.66], "O84": [5.41, 10.93, 2.96], "O85": [4.22, 2.85, 4.88], "O86": [8.98, 3.46, 10.27], "O87": [7.91, 0.17, 6.43], "O88": [4.85, 4.81, 6.9], "O89": [4.44, 1.85, 7.85], "O90": [9.27, 6.75, 10.09], "O91": [8.03, 8.84, 2.69], "O92": [10.06, 9.13, 0.68], "O93": [2.37, 6.24, 6.73], "O94": [9.25, 3.55, 4.64], "O95": [10.9, 1.33, 4.36], "O96": [4.63, 7.86, 6.05], "O97": [5.95, 7.7, 8.6], "O98": [6.3, 2.27, 9.95], "O99": [6.77, 1.96, 4.41], "O100": [7.1, 5.35, 4.65], "O101": [8.53, 9.07, 8.74], "O102": [2.01, 3.03, 6.82], "O103": [2.29, 10.34, 1.26], "O104": [1.96, 9.29, 5.66], "S105": [1.46, 8.16, 10.7]}}, "gap_in_hse06_ev": 2.11, "gap_in_r2scan_ev": 1.12, "levels": [{"charges": "+2/+1", "above_valence_edge_in_hse06_ev": 2.2, "below_conduction_edge_in_hse06_ev": -0.09, "above_valence_edge_in_r2scan_ev": 1.19, "notes_on_hse06": ["Here it lies above the conduction edge, so charge +1 is at best metastable."]}, {"charges": "+1/0", "above_valence_edge_in_hse06_ev": 0.98, "below_conduction_edge_in_hse06_ev": 1.13, "above_valence_edge_in_r2scan_ev": 0.36}, {"charges": "0/−1", "above_valence_edge_in_hse06_ev": null, "below_conduction_edge_in_hse06_ev": null, "notes_on_hse06": ["Here there is no value, as a carrier is spread over the cell at charge −1."]}, {"charges": "+2/0", "above_valence_edge_in_hse06_ev": 1.59, "below_conduction_edge_in_hse06_ev": 0.52, "above_valence_edge_in_r2scan_ev": 0.78}], "vertical_levels": [{"from_charge": "+1", "to_charge": "+2", "above_valence_edge_in_hse06_ev": -0.32, "below_conduction_edge_in_hse06_ev": 2.44, "notes_on_hse06": ["Here it lies within the valence band."]}, {"from_charge": "+1", "to_charge": "0", "above_valence_edge_in_hse06_ev": 2.27, "below_conduction_edge_in_hse06_ev": -0.16, "notes_on_hse06": ["Here it lies within the conduction band."]}], "u_by_charge_in_hse06_ev": {"+1": -1.22}, "states_in_hse06": [{"charge": "+2", "unpaired_electrons": 0, "carriers": "on or beside the defect", "lowest_of_the_charges_tried_at_fermi_levels": "below 1.59 eV", "formation_energy_in_r2scan_ev": 0.96, "correction_included_in_hse06_ev": 0.62, "bonds_of_the_added_S": "O at 1.66, In at 2.54, In at 2.62, In at 2.62 Å", "new_bonds_between_anions": ["O53–S105 at 1.66 Å"], "unpaired_electrons_tried_in_either_method": [0, 2], "starts": {"HSE06": 1, "r²SCAN": 12}, "largest_force_ev_per_angstrom": 0.042, "relaxed_positions_of_atoms_that_moved_over_0.15_angstrom": {"In3": [10.27, 8.55, 9.77], "In6": [8.86, 4.23, 2.68], "In9": [0.97, 8.87, 2.09], "In11": [10.09, 5.13, -0.31], "In13": [3.88, 6.36, 2.24], "In15": [0.84, 10.94, 5.03], "In23": [7.86, 6.65, 8.33], "In25": [9.45, 10.65, 2.07], "In26": [3.73, 3.3, 1.18], "In30": [5.78, 9.04, 1.93], "In33": [6.36, 7.47, 4.75], "In37": [8.68, 7.39, 1.76], "In38": [6.56, 0.99, 7.72], "In39": [2.34, 5.15, -0.71], "In41": [0.4, 6.04, 7.61], "In42": [3.42, 9.42, 10.58], "O43": [2.47, 4.96, 1.41], "O51": [11.04, 10.05, 3.27], "O53": [11.23, 6.47, 0.89], "O58": [8.38, 7.39, 6.38], "O60": [3.23, 3.19, 10.13], "O61": [9.75, 6.17, 3.29], "O64": [3.69, 5.74, 4.2], "O65": [0.49, 4.88, 9.36], "O66": [1.82, 7.29, 3.1], "O69": [0.36, 10.33, 9.53], "O75": [5.03, 11.31, 6.26], "O78": [4.75, 7.96, 3.37], "O80": [4.25, 7.81, 0.64], "O83": [9.11, 5.12, 7.52], "O89": [4.35, 1.86, 8.0], "O90": [9.18, 6.78, 9.93], "O91": [7.47, 8.39, 3.11], "O92": [9.98, 8.92, 1.0], "O98": [6.13, 2.4, 10.03], "O101": [8.54, 9.29, 8.79], "S105": [1.12, 7.3, 11.09]}}, {"charge": "+1", "unpaired_electrons": 1, "carriers": "on or beside the defect", "formation_energy_in_r2scan_ev": 2.15, "correction_included_in_hse06_ev": 0.21, "bonds_of_the_added_S": "In at 2.55, In at 2.59, In at 2.59, In at 2.62 Å", "atoms_with_most_spin": [{"atom": "O53", "spin": 0.47, "from_the_added_atom_angstrom": 2.4, "bonds": "In at 2.14, In at 2.19, In at 2.41, In at 2.48 Å"}, {"atom": "S105", "spin": 0.36}], "unpaired_electrons_tried_in_either_method": [1], "starts": {"HSE06": 1, "r²SCAN": 12}, "largest_force_ev_per_angstrom": 0.025, "relaxed_positions_of_atoms_that_moved_over_0.15_angstrom": {"In3": [10.27, 8.56, 9.73], "In9": [0.9, 8.71, 1.95], "In10": [2.96, 7.61, 4.91], "In11": [10.13, 5.19, -0.24], "In23": [7.86, 6.65, 8.33], "In25": [9.46, 10.66, 2.07], "In26": [3.71, 3.28, 1.15], "In30": [5.81, 9.01, 1.94], "In33": [6.43, 7.47, 4.77], "In37": [8.76, 7.4, 1.73], "In39": [2.33, 5.25, -0.67], "In41": [0.41, 6.07, 7.63], "O48": [3.99, 5.74, 9.5], "O60": [3.2, 3.25, 10.12], "O64": [3.72, 5.72, 4.24], "O65": [0.49, 4.91, 9.38], "O68": [7.1, 8.16, 0.38], "O75": [5.02, 11.32, 6.26], "O78": [4.79, 7.94, 3.41], "O80": [4.35, 7.75, 0.72], "O83": [9.08, 5.12, 7.51], "O89": [4.34, 1.86, 8.03], "O90": [9.2, 6.78, 9.89], "O91": [7.52, 8.37, 3.09], "O92": [9.93, 9.02, 0.88], "O98": [6.1, 2.38, 10.05], "O101": [8.52, 9.3, 8.76], "S105": [1.4, 7.59, 10.75]}}, {"charge": "0", "unpaired_electrons": 0, "lowest_of_the_charges_tried_at_fermi_levels": "above 1.59 eV", "formation_energy_in_r2scan_ev": 2.51, "bonds_of_the_added_S": "In at 2.45, In at 2.53, In at 2.58, In at 2.60 Å", "unpaired_electrons_tried_in_either_method": [0], "starts": {"HSE06": 1, "r²SCAN": 9}, "largest_force_ev_per_angstrom": 0.015, "relaxed_positions_of_atoms_that_moved_over_0.15_angstrom": {"In3": [10.3, 8.57, 9.71], "In10": [3.0, 7.63, 4.89], "In11": [10.14, 5.24, -0.16], "In23": [7.87, 6.66, 8.36], "In25": [9.49, 10.67, 2.05], "In26": [3.68, 3.29, 1.14], "In30": [5.83, 8.99, 1.94], "In33": [6.46, 7.45, 4.76], "In37": [8.81, 7.4, 1.74], "In39": [2.34, 5.35, -0.65], "In40": [5.65, 6.71, 10.55], "In41": [0.44, 6.1, 7.68], "O48": [4.02, 5.76, 9.5], "O52": [3.46, 8.96, 8.42], "O53": [10.82, 6.66, 1.27], "O60": [3.2, 3.3, 10.1], "O64": [3.74, 5.72, 4.25], "O65": [0.5, 4.96, 9.43], "O68": [7.14, 8.18, 0.38], "O74": [0.03, 8.08, 7.86], "O75": [5.03, 11.33, 6.25], "O78": [4.81, 7.94, 3.42], "O80": [4.39, 7.74, 0.76], "O83": [9.05, 5.11, 7.55], "O89": [4.36, 1.86, 8.03], "O90": [9.23, 6.79, 9.89], "O91": [7.54, 8.36, 3.09], "O92": [9.91, 9.1, 0.77], "O98": [6.11, 2.4, 10.05], "O101": [8.54, 9.3, 8.74], "S105": [1.56, 7.73, 10.57]}}, {"charge": "−1", "unpaired_electrons": 1, "carriers": "some spread over the cell", "bonds_of_the_added_S": "In at 2.46, In at 2.54, In at 2.58, In at 2.60 Å", "atoms_with_most_spin": [{"atom": "In12", "spin": 0.02, "from_the_added_atom_angstrom": 5.1, "bonds": "O at 2.03, O at 2.14, O at 2.16, O at 2.20, O at 2.22 Å"}], "unpaired_electrons_tried_in_either_method": [1], "starts": {"HSE06": 3, "r²SCAN": 10}, "largest_force_ev_per_angstrom": 0.012, "relaxed_positions_of_atoms_that_moved_over_0.15_angstrom": {"In3": [10.3, 8.56, 9.71], "In10": [3.01, 7.63, 4.88], "In11": [10.15, 5.23, -0.16], "In13": [3.9, 6.32, 2.28], "In23": [7.87, 6.66, 8.36], "In25": [9.49, 10.66, 2.05], "In26": [3.69, 3.29, 1.14], "In30": [5.83, 9.0, 1.94], "In33": [6.46, 7.45, 4.76], "In37": [8.82, 7.4, 1.74], "In39": [2.34, 5.34, -0.65], "In40": [5.65, 6.7, 10.56], "In41": [0.44, 6.09, 7.67], "O48": [4.02, 5.76, 9.5], "O53": [10.83, 6.65, 1.27], "O60": [3.2, 3.29, 10.1], "O64": [3.75, 5.71, 4.25], "O65": [0.5, 4.95, 9.43], "O68": [7.14, 8.17, 0.38], "O74": [0.03, 8.07, 7.85], "O75": [5.03, 11.33, 6.25], "O78": [4.81, 7.94, 3.43], "O80": [4.39, 7.75, 0.75], "O83": [9.07, 5.12, 7.55], "O89": [4.36, 1.87, 8.02], "O90": [9.24, 6.78, 9.89], "O91": [7.55, 8.36, 3.09], "O92": [9.92, 9.1, 0.77], "O98": [6.12, 2.4, 10.04], "O101": [8.54, 9.29, 8.74], "S105": [1.56, 7.72, 10.56]}}]}